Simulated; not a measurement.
{"formula": "ZrTiMoO6", "space_group": "Pc", "property": "electric field gradients and quadrupole couplings", "method": {"name": "r²SCAN+U (U = 1.4 eV on Ti and 2.7 eV on Mo)", "program": "dft", "known_error": "In our tests on 74 crystals, none a known magnet or with a U, 83 quadrupole couplings lay typically 10% from the measured ones, but small ones can be far off, and in four salts with nearly degenerate d orbitals Fe's Mössbauer splittings were mostly 1.6 to 3 times too large."}, "notes": ["The gradients are for atoms at rest. Vzz is the tensor's principal value of largest size. A coupling is the size of eQVzz/h, for the isotope's tabulated quadrupole moment Q (Stone, IAEA, INDC(NDS)-0833, 2021). A site's number counts its element's sites in the structure's order.", "The gradients are those of the magnetic state, whose order, uneven filling of the orbitals or slight distortion can give a site a gradient or an asymmetry that the structure's symmetry forbids. Where it makes a site's atoms differ, the largest is given. An NQR line leaves out the hyperfine field of that order, which would split it.", "The remaining notes are on the crystal's structure and ground state.", "The gap in r²SCAN+U may be too narrow, but a U on Mo or W can also open a gap in a crystal that is really a metal.", "r²SCAN+U can choose the wrong magnetic order, or give one to a crystal that really has none.", "With a U, an order of the d orbitals can distort a crystal far more than it really does."], "caution": "Some of these results are doubtful; see the notes after them.", "structure": {"cell": {"a": 4.721, "b": 4.727, "c": 10.459, "beta": 116.15}, "sites": [["Zr", "2a", 0, 0.2488, 0], ["Ti", "2a", 0.3245, 0.2521, 0.3345], ["Mo", "2a", 0.6658, 0.2478, 0.6679], ["O", "2a", 0.0399, 0.0386, 0.8341], ["O", "2a", 0.3046, 0.4444, 0.4929], ["O", "2a", 0.3718, 0.0534, 0.1754], ["O", "2a", 0.6278, 0.4473, 0.8291], ["O", "2a", 0.6852, 0.069, 0.4979], ["O", "2a", 0.979, 0.447, 0.1764]], "relaxed_in": "r²SCAN+U (U = 1.4 eV on Ti and 2.7 eV on Mo)", "starting_structure": "a calculated one from the Alexandria database"}, "values": {"sites": {"Zr": {"Vzz_1e21_V_per_m2": 6.93, "asymmetry": 0.28, "isotope": "91Zr", "quadrupole_coupling_size_MHz": 29.5, "highest_NQR_line_MHz": 8.71}, "Ti": {"Vzz_1e21_V_per_m2": 2.33, "asymmetry": 0.46, "Vzz_axis": "at 90° to its shortest bond (to O)", "isotope": "49Ti", "quadrupole_coupling_size_MHz": 13.9, "highest_NQR_line_MHz": 2.91}, "Mo": {"Vzz_1e21_V_per_m2": -10.7, "asymmetry": 0.23, "isotope": "95Mo", "quadrupole_coupling_size_MHz": 5.7, "highest_NQR_line_MHz": 1.69}, "O1": {"Vzz_1e21_V_per_m2": 4.56, "asymmetry": 0.59, "isotope": "17O", "quadrupole_coupling_size_MHz": 2.82, "highest_NQR_line_MHz": 0.8}, "O2": {"Vzz_1e21_V_per_m2": 3.21, "asymmetry": 0.86, "isotope": "17O", "quadrupole_coupling_size_MHz": 1.99, "highest_NQR_line_MHz": 0.537}, "O3": {"Vzz_1e21_V_per_m2": 3.82, "asymmetry": 0.79, "isotope": "17O", "quadrupole_coupling_size_MHz": 2.36, "highest_NQR_line_MHz": 0.647}, "O4": {"Vzz_1e21_V_per_m2": 3.57, "asymmetry": 0.07, "isotope": "17O", "quadrupole_coupling_size_MHz": 2.21, "highest_NQR_line_MHz": 0.662}, "O5": {"Vzz_1e21_V_per_m2": 2.03, "asymmetry": 0.11, "isotope": "17O", "quadrupole_coupling_size_MHz": 1.26, "highest_NQR_line_MHz": 0.376}, "O6": {"Vzz_1e21_V_per_m2": 3.87, "asymmetry": 0.68, "isotope": "17O", "quadrupole_coupling_size_MHz": 2.4, "highest_NQR_line_MHz": 0.669}}}, "ground_state": {"method": "r²SCAN+U", "program": "dft", "energy_above_hull_meV_per_atom": 61, "magnetic_order": "ferromagnetic", "kind_of_order_is_decided_in_this_method": false}, "notes_on_the_results": {"notes": ["Where the asymmetry is near 1, Vzz's sign and axis say little.", "The remaining notes are on the crystal's structure and ground state.", "The crystal's relaxation began in space group P4_2nm with 18 atoms in the primitive cell, and didn't keep that symmetry.", "The gap depends on the magnetic order: on the k-points of the final runs in r²SCAN+U, an order with opposed spins at +1.4 meV per Mo has a gap about 0.4 eV wider than the given order's.", "The electrons with a U may settle in several states, and this is the lowest that a search found in this cell."]}, "run_times": {"this_property": ["r²SCAN+U single point with electric field gradients (36 atoms, 96 k-points, spin-polarised): 2.1 min on 16 vCPUs (AMD EPYC)."]}}